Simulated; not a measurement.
{"formula": "Ca3RhO6", "space_group": "R-3", "property": "magnetic ground state among collinear orders", "method": {"name": "r²SCAN", "program": "dft", "known_error": "On insulators without a U in our tests, it told rightly whether a magnet has a net moment or is an antiferromagnet in 124 of 135, missed measured ordered moments by 0.4 μB on average, and gave an order to 9 of 22 that really have none. Its competing phases and elements may have used one too. Put on one zero, their energies agreed within 0.13 meV per atom in nine of ten, but about one magnetic run in fifty ended in another state."}, "notes": ["The moments are spins alone, and a site's is that within a sphere whose radius is about 0.4 of its atom's shortest bond. That holds only a third to three quarters of a 4d or 5d ion's spin.", "A label such as Rh1 counts that element's sites, in the structure's order."], "caution": "Some of these results are doubtful; see the notes after them.", "values": {"magnetic_order": "ferrimagnetic", "kind_of_order_is_decided_in_this_method": true, "net_moment_μB_per_formula_unit": 0.0, "site_moments_μB": {"Rh1": 1.28, "Rh2": -1.32, "O1": -0.17, "O2": 0.18}, "list_of_orders": [{"order": "the ground state's order (spins opposed in all of the Rh1–Rh2 pairs at 5.43 Å, all at 5.69 Å and none of the Rh2–Rh2 pairs at 6.50 Å)", "energy_meV_per_magnetic_atom": -13.9}, {"order": "spins opposed in none of the Rh1–Rh2 pairs at 5.43 Å, 2/3 at 5.69 Å and 2/3 of the Rh2–Rh2 pairs at 6.50 Å", "energy_meV_per_magnetic_atom": -9.2}, {"order": "spins opposed in half of the Rh1–Rh2 pairs at 5.43 Å, half at 5.69 Å and all of the Rh2–Rh2 pairs at 6.50 Å", "energy_meV_per_magnetic_atom": -8.2}, {"order": "parallel spins", "energy_meV_per_magnetic_atom": 0}]}, "structure": {"cell": {"a": 9.345, "c": 10.866}, "sites": [["Ca", "18f", 0.0431, 0.2699, 0.2023], ["Rh", "3a", 0, 0, 0], ["Rh", "3b", 0, 0, 0.5], ["O", "18f", 0.0265, 0.1857, 0.4029], ["O", "18f", 0.0275, 0.1793, 0.896]], "relaxed_in": "r²SCAN", "starting_structure": "a calculated one from the Alexandria database"}, "ground_state": {"method": "r²SCAN", "program": "dft", "energy_above_hull_meV_per_atom": 35}, "notes_on_the_results": {"notes": ["By their coarse meshes of k-points, the list's energies can be several meV off.", "Spins are opposed in all of the Rh1–Rh2 pairs at 5.43 Å and in all at 5.69 Å.", "This is the lowest state found from eight collinear starts. The list's distances and energies, per Rh, are from rougher runs with fewer k-points, on the structure relaxed from parallel spins. With the full k-points, and relaxed only where that promised a gain, this state lies 13.9 meV per Rh below parallel spins. Relaxing this order promised next to no gain, so its structure is the one to which the parallel start relaxed. The list leaves out further states, from −7.6 up.", "Without a U, the gap in r²SCAN of a compound with moments on an open d shell can be several times too narrow.", "The ground state leaves out spin–orbit coupling, which is strong on Rh, and can change or remove the moments, and with them the order and any gap."]}}